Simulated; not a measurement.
{"formula": "SrIrO3", "space_group": "Pnma", "property": "dilute substitutional solute", "of": {"solute": "Si"}, "method": {"name": "r²SCAN supercell, relaxed in a fixed cell and corrected for its strain", "program": "dft", "known_error": "In pure non-magnetic metals, plain r²SCAN missed 22 measured heats of solution by 0.13 eV on average and up to 0.5, 32 changes of volume by 0.6 Å³ and up to 3.8, with transition metals' the worst, and 18 bindings with a vacancy by 0.07 eV and up to 0.2, and all three heats at saturation were 0.3 to 0.7 eV too high; no compound was checked; no magnet was checked in this functional."}, "notes": ["One atom of Si took the place of one of Ir or Sr or O in a ferromagnetic supercell of 80 atoms that repeats every 11.2 Å, and the atoms were relaxed in the fixed cell. Each of four unlike sites was calculated.", "An element's sites are numbered in the order in which the structure lists them.", "The values leave out spin–orbit coupling.", "The remaining notes are on the crystal's structure and ground state.", "A real form can lie above another if it is made at high pressure or temperature. DFT can also misrank two forms, as r²SCAN puts rutile above anatase, and hcp Co above bcc.", "Without a U, r²SCAN can turn an insulating oxide or halide with moments into a metal.", "r²SCAN can give a metal moments that are too large, or that the real one lacks, and can choose the wrong order."], "caution": "The crystal's structure or ground state is in some doubt; see the notes after the results.", "values": {"replaces": "Ir", "heat_of_solution_from_its_element_eV": -5.31, "chemical_potential_of_the_replaced_atom_for_that_heat_from_its_element_eV": 0.0, "heat_of_solution_at_saturation_eV": 2.27, "change_of_volume_Å3_per_solute_atom": -11.7}, "structure": {"cell": {"a": 5.594, "b": 7.883, "c": 5.581}, "sites": [["Sr", "4c", 0.0381, 0.25, 0.4932], ["Ir", "4a", 0, 0, 0], ["O", "4c", 0.4874, 0.25, 0.5751], ["O", "8d", 0.208, 0.5385, 0.7078]], "relaxed_in": "r²SCAN", "starting_structure": "a calculated one from the Materials Project"}, "ground_state": {"method": "r²SCAN", "program": "dft", "energy_above_hull_meV_per_atom": 50, "magnetic_order": "ferromagnetic"}, "notes_on_the_results": {"notes": ["Its heat of solution on Ir is −5.31 eV, counted from Si (space group Fd-3m), so dissolving it gives off heat. By these energies the host lies above a mixture of other phases, and so can't grow in equilibrium. The conditions that those would set stand in for its growth, with a chemical potential, counted from the element at 0 K, of 0.00 eV for Ir. The heat would be −1.16 eV on Sr, 2.11 eV on O1 and 2.20 eV on O2. At saturation the heat on Ir is 2.27 eV, with chemical potentials, counted from the elements at 0 K, of −7.58 eV for Si and 0.00 eV for Ir, in equilibrium with elemental Ir, solid IrO₂ from the Materials Project, solid Sr₅Ir₃O₁₂ (structure by analogy) and solid Sr₂SiO₄ from the Materials Project. That heat depends on how stable solid Sr₅Ir₃O₁₂ really is, for which only a predicted structure was used. The higher the heat at saturation, the less dissolves. The host lies 39 meV per atom above its competing phases of other formulas, and is taken as level with them for the chemical potentials, which is a convention: setting them by the host and some of those phases could move a heat by many times that much.", "With the Si on Ir, relaxing moves the nearest atoms: 6 O by 0.18 Å inwards. The Si stays on the site, and as nearest neighbours has 6 O at 1.84 Å. By the cell's stress and the host's bulk modulus, each atom of Si would shrink the crystal by 11.7 Å³, or 95% of a mean atom's volume. For the fixed cell's strain, 0.05 eV has been taken off its energy there. For a large misfit, larger cells changed the heats by up to 0.2 eV in our three tests, and may change them by more. The Si has next to no moment. It changes the crystal's net moment by −0.80 μB.", "On Sr the Si would change the volume by −0.3 Å³, ends 1.10 Å off the site, and has 4 O at 1.67 to 1.74 Å. On O1 it would change the volume by +14.7 Å³, ends 0.95 Å off the site, and has 2 O at 1.75 Å. On O2 it would change the volume by +16.1 Å³, ends 0.84 Å off the site, and has 2 O at 1.75 Å.", "No site between the atoms was calculated. Each cell was relaxed again after the Si had been pushed 0.3 Å off its place, so that no symmetry could hold it. That lowered the cell's energy by 0.33 eV for the lone Si on O1 and 0.25 eV for the lone Si on O2, and the results above are for those forms. A lower form may still have been missed. Zero-point motion and the entropy of vibrations are left out.", "The remaining notes are on the crystal's structure and ground state.", "The crystal lies 50 meV per atom above another structure of this formula, one built by analogy with a form of CaIrO₃, in space group Cmcm.", "The moments vanish in a run with spin–orbit coupling, so the magnetic order that is given may exist only without it."]}, "run_times": {"this_property": ["Choice of a supercell: 2 s on 16 vCPUs (AMD EPYC).", "r²SCAN single point (20 atoms, 576 k-points, spin-polarised): 1.7 min on 4 vCPUs (Intel Xeon 6975P-C).", "r²SCAN single point, 8 runs (spin-polarised): from 33 s (20 atoms, 576 k-points) to 14 min (80 atoms, 144 k-points) on 16 vCPUs (AMD EPYC), summing to 58 min.", "r²SCAN relaxation in a fixed cell, 14 runs (80 atoms, 16 k-points, spin-polarised): from 1.7 min (6 steps) to 4.7 min (11 steps) on 16 vCPUs (AMD EPYC), summing to 41 min.", "Together these used 27 vCPU-hours.", "Its runs, timed or not, include those on the perfect crystal, but not any shared ones behind its elements' energies and its competing phases."]}}